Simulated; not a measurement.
{"formula": "La2Cu2AsO2S", "space_group": "P4mm", "property": "electric field gradients and quadrupole couplings", "method": {"name": "r²SCAN", "program": "dft", "known_error": "In our tests on 74 crystals, 83 quadrupole couplings of various elements lay typically 10% from the measured ones, and within 25% four times in five, though small ones can be far off."}, "notes": ["The gradients are for atoms at rest. Vzz is the tensor's principal value of largest size. A coupling is the size of eQVzz/h, for the isotope's tabulated quadrupole moment Q (Stone, IAEA, INDC(NDS)-0833, 2021). A site's number counts its element's sites in the structure's order."], "caution": "Some of these results are doubtful; see the notes after them.", "values": {"sites": {"La1": {"Vzz_1e21_V_per_m2": 6.34, "asymmetry": 0.0, "isotope": "139La", "quadrupole_coupling_size_MHz": 31.6, "highest_NQR_line_MHz": 6.76}, "La2": {"Vzz_1e21_V_per_m2": 4.15, "asymmetry": 0.0, "isotope": "139La", "quadrupole_coupling_size_MHz": 20.7, "highest_NQR_line_MHz": 4.43}, "Cu": {"Vzz_1e21_V_per_m2": -1.77, "asymmetry": 0.67, "Vzz_axis": "at right angles to c", "isotope": "63Cu", "quadrupole_coupling_size_MHz": 9.4, "highest_NQR_line_MHz": 5.04}, "As": {"Vzz_1e21_V_per_m2": -13.1, "asymmetry": 0.0, "isotope": "75As", "quadrupole_coupling_size_MHz": 98.4, "highest_NQR_line_MHz": 49.2}, "O": {"Vzz_1e21_V_per_m2": 0.88, "asymmetry": 0.09, "isotope": "17O", "quadrupole_coupling_size_MHz": 0.546, "highest_NQR_line_MHz": 0.164}, "S": {"Vzz_1e21_V_per_m2": -4.03, "asymmetry": 0.0, "isotope": "33S", "quadrupole_coupling_size_MHz": 6.77, "highest_NQR_line_MHz": 3.38}}}, "structure": {"cell": {"a": 3.985, "c": 8.876}, "sites": [["La", "1a", 0, 0, 0], ["La", "1b", 0.5, 0.5, 0.2848], ["Cu", "2c", 0.5, 0, 0.6516], ["As", "1a", 0, 0, 0.4945], ["O", "2c", 0.5, 0, 0.142], ["S", "1b", 0.5, 0.5, 0.813]], "relaxed_in": "r²SCAN", "starting_structure": "a calculated one from the Open Quantum Materials Database"}, "ground_state": {"method": "r²SCAN", "program": "dft", "energy_above_hull_meV_per_atom": 77, "magnetic_order": "none"}, "notes_on_the_results": {"notes": ["At Cu, a coarser mesh of k-points changes the gradient by 8%.", "By Löwdin's projections, Cu's d orbitals hold 9.74 electrons, and dxy + dx²−y² − (dxz + dyz)/2 − dz² is −0.06, with z along the axis of Vzz. These counts move charge from anions to cations, so they compare only between sites with like neighbours, and to about 0.03 electron. A positive imbalance makes Vzz more positive, but uneven p orbitals, which aren't counted, often outweigh it.", "At La1, La2, As, O and S, a coarser mesh of k-points may change the gradient by up to a quarter, or by 0.04 × 10²¹ V/m² where it is small."]}, "run_times": {"this_property": ["r²SCAN single point with electric field gradients (8 atoms, 2,700 k-points): 23 s on 16 vCPUs (AMD EPYC).", "r²SCAN single point with electric field gradients (8 atoms, 1,280 k-points): 40 s on 4 vCPUs (AMD EPYC).", "r²SCAN single point (8 atoms, 648 k-points): 35 s on 4 vCPUs (AMD EPYC).", "Together these used 11 vCPU-minutes."]}}